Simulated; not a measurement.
{"formula": "LuRh3B", "space_group": "Pm-3m", "property": "magnetic ground state among collinear orders", "method": {"name": "r²SCAN", "program": "dft", "known_error": "On metals with no moment on V to Ni or in an f shell in our tests, it told rightly whether a magnet has a net moment or is an antiferromagnet in 4 of 7, gave moments to 7 of 18 that have no magnetic order, and made weak magnets' moments several times too large. Its competing phases and elements may have used one too. Put on one zero, their energies agreed within 0.13 meV per atom in nine of ten, but about one magnetic run in fifty ended in another state."}, "notes": ["The moments are spins alone, and a site's is that within a sphere whose radius is about 0.4 of its atom's shortest bond.", "The polarisation is averaged over about 0.1 eV."], "caution": "Some of these results are doubtful; see the notes after them.", "structure": {"cell": {"a": 4.142}, "sites": [["Lu", "1a", 0, 0, 0], ["Rh", "3c", 0, 0.5, 0.5], ["B", "1b", 0.5, 0.5, 0.5]], "relaxed_in": "r²SCAN", "starting_structure": "a measured one from the Crystallography Open Database"}, "values": {"magnetic_order": "ferromagnetic", "kind_of_order_is_decided_in_this_method": false, "net_moment_μB_per_formula_unit": 0.44, "magnetisation_T": 0.072, "site_moments_μB": {"Rh": 0.15}, "spin_polarisation_at_fermi_level_percent": 7, "list_of_orders": [{"order": "parallel spins", "energy_meV_per_magnetic_atom": 0}, {"order": "no moments", "energy_meV_per_magnetic_atom": 0.8}]}, "ground_state": {"method": "r²SCAN", "program": "dft", "energy_above_hull_meV_per_atom": 0}, "notes_on_the_results": {"notes": ["By their coarse meshes of k-points, the list's energies can be several meV off.", "The magnetic order is undecided, since the lowest states are too close to rank with confidence. One of them has no moments, and the values are for another. DFT often gives a metal weak moments that the real one lacks, so this one's may not be real.", "This is the lowest state found from six collinear starts. The list's distances and energies, per Rh, are from rougher runs with fewer k-points, on the structure relaxed from parallel spins. With the full k-points, and relaxed only where that promised a gain, the best other state lies 1.7 meV per Rh higher."]}}